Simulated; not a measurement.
{"formula": "Ga3VO7", "space_group": "R3m", "property": "effective masses", "method": {"name": "r²SCAN without spin–orbit coupling or phonons, as the bare bands' conductivity masses, averaged over each edge's carriers at 300 K", "program": "The DFT code and BoltzTraP2 26.3.1", "known_error": "We have no test on bands as narrow as its electrons', whose masses depend strongly on the functional, and whose real carriers often hop as small polarons, while in our tests the holes' masses of nine semiconductors were 13% off HSE06's."}, "notes": ["A carrier's mass is the harmonic mean over directions.", "The distance to the next band is the least at one k-point, among the states within 0.1 eV of the edge.", "Coordinates of k are in the reciprocal axes of the conventional cell.", "The remaining notes are on the crystal's structure and ground state.", "In our tests on thirteen oxides of pentavalent V, the gap in r²SCAN was from 13% narrower than the measured one to 30% wider, and more often wider."], "structure": {"cell": {"a": 8.073, "c": 6.94}, "sites": [["Ga", "9b", 0.1253, 0.8747, 0], ["V", "3a", 0, 0, 0.5941], ["O", "3a", 0, 0, 0.8522], ["O", "9b", 0.2031, 0.7969, 0.7739], ["O", "9b", 0.2201, 0.7799, 0.1872]], "relaxed_in": "r²SCAN", "starting_structure": "a calculated one, made by putting other elements into a structure from the Materials Project or the Crystallography Open Database and relaxing it with the learned potential PET-OMat"}, "values": {"electron_mass_mₑ": 8.2, "electron_masses_by_direction_mₑ": {"in the ab plane": 13, "along c": 4.7}, "electron_density_of_states_mass_mₑ": 19, "effective_density_of_conduction_states_at_300_K_per_cm3": 2.1e+21, "conduction_bottom_at": "near k = (0, 0.01, 0.53)", "distance_to_the_next_conduction_band_eV": 0.0, "hole_mass_mₑ": 2.5, "hole_masses_by_direction_mₑ": {"in the ab plane": 2.5, "along c": 2.4}, "hole_density_of_states_mass_mₑ": 5.3, "effective_density_of_valence_states_at_300_K_per_cm3": 3.1e+20, "valence_top_at": "zone-boundary point k = (0.5, 0, 0.5)", "distance_to_the_next_valence_band_eV": 0.08}, "ground_state": {"method": "r²SCAN", "program": "dft", "energy_above_hull_meV_per_atom": 22, "magnetic_order": "none"}, "notes_on_the_results": {"notes": ["Two bands meet at the conduction bottom."]}, "run_times": {"this_property": ["r²SCAN single point with band energies, 3 runs (11 atoms, 100 k-points): from 5 s (bands at 1 k-point) to 12 s (bands at 55 k-points) on 4 vCPUs (AMD EPYC), summing to 28 s.", "r²SCAN single point with band energies, 3 runs (11 atoms, 100 k-points): from 10 s (bands at 267 k-points) to 14 s (bands at 320 k-points) on 16 vCPUs, summing to 34 s.", "BoltzTraP2, band interpolation and Boltzmann transport (11 atoms, 5 bands, 343 irreducible k-points): 4 s on 4 vCPUs (AMD EPYC).", "Together these used 11 vCPU-minutes."]}}